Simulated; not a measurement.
{"property": "XPS core-level shifts at a defect", "host": "β-Si₃N₄", "formula": "Si3N4", "space_group": "P6_3/m", "defect": "Ge on a site of Si next to Ge on a site of Si", "symbol": "Ge_Si–Ge_Si(-2)", "charge": -2, "series": ["Core-level shifts of Ge in β-Si₃N₄", "Core-level shifts of the host's atoms around a guest on a site of Si next to Ge on a site of Si in β-Si₃N₄"], "method": "Every value is calculated by DFT, and not measured, in the plane-wave PAW program VASP 6.6.1. The cell has 168 sites, on a lattice from r²SCAN in our DFT code, with one mean-value k-point, a cutoff of 410 eV, a finer grid for the density than usual and the PAW files Ge_d_GW, N and Si_GW. The start is the lowest state of this charge in an earlier search of many sites, shapes and spins, in r²SCAN and HSE06. Its relaxation is in the meta-GGA r²SCAN, as a closed shell. That state's bonds, charges and core levels are used to choose at most three atoms, within 5.5 Å of the defect. On that structure, r²SCAN, the screened hybrid HSE06 and the GGA PBEsol give each one's binding energy as the difference of two total energies (ΔSCF), without and with a whole core hole. Its electron leaves the cell, the valence electrons relax, and the atoms and the other core electrons are held. The hole has no spin, and there is no spin–orbit coupling. Such an energy holds a constant of the PAW file, so only its shift is given, from a reference in the same supercell. Our own code aligns each cell with the perfect one by its far atoms' core levels, and takes out the potential of a charged defect's images, as Kumagai and Oba's point charges (Phys. Rev. B 89, 195205) in the crystal's calculated static permittivity. Bader charges are from critic2, with the smooth valence density summed in the whole density's basins, so they can differ from all-electron ones. The warm-ups start from neutral atoms' density, which in a charged cell draws a harmless warning from VASP's mixer (BRMIX).", "definitions": "A positive shift is to a higher binding energy. It's that between two peaks of one sample, with one Fermi level, in the limit of few defects. A defect that moves the Fermi level also moves all the peaks together, which isn't counted. A charged defect's own potential is counted, with no screening by free carriers or by a nearby defect of the other sign. The initial-state part is from the Kohn–Sham core level in the ground state, and the screening part is the rest, which is negative where the electrons screen the hole better than at the reference. The final state is the one that an SCF with a closed shell reached, and there are no satellites, widths or intensities. Few atoms lie beside a dilute defect, so a shift doesn't show that its peak could be seen. A small v is a vacancy.", "lab_check": "This method missed its lab check, whose mark was a mean miss of 25%. On 36 shifts of a host's atom with one or two known bonds changed, r²SCAN's mean miss was 0.63 eV, or 56% of the measured shifts' mean size (59% in HSE06 and 52% in PBEsol). Of the 34 that were measured at 0.3 eV or more, it gave 33 the right sign and 1 almost no shift, but it gave the smaller shift of Si–H in silicon the wrong sign. All are lines of O, C, Si, Ge or As, so no metal's line was checked, and none was measured at a lone defect in a bulk crystal. They are of the same bond at a surface, at an interface or in a film, where its strain, screening and charge differ. Our shift was too large in 13 of the 14 where our defect was charged (mostly O–H), and too small in 15 of the 22 where it was neutral. On 6 shifts between two forms of a guest, mostly in heavily doped or implanted samples, r²SCAN's mean miss was 2.55 eV (89%), with every sign right. Most of that miss is from two shifts in SiO₂ between forms of opposite charge, which it made about 2.5 times too large.", "known_error": "In our tests in r²SCAN, a cell about twice as large moved 35 shifts at 16 charged defects by a mean 0.02 eV (1.5% of their mean size) and at most 0.08, and 12 shifts at 6 neutral ones by a mean 0.04 eV (6%) and at most 0.15, at a deep defect in silicon. A cutoff of 600 eV with harder PAW files for the light elements moved 20 shifts by a mean 0.01 eV (0.7%). Like atoms' core levels in the perfect cells differ by up to 0.04 eV, and mostly by under 0.01, so a shift of under 0.1 eV means little. Searching 61 defects again, with three times the random moves, found a lower state at 7 of their 183 stable charges (4%).", "lines": [{"line": "Ge 2p", "atom": "Ge1", "which": "the defect's own Ge", "neighbours_in_r²SCAN": "4 N at 1.78 to 1.88 Å", "Bader_charge_in_r²SCAN_e": 2.19, "against": "the line of Ge_Si(0) in the same crystal", "shift_eV": {"r²SCAN": -1.19, "HSE06": -1.18, "PBEsol": -1.17}, "agreement_between_methods": "The three methods agree on the sign. They span 0.02 eV, or 2% of their mean size.", "parts_in_r²SCAN_eV": {"initial_state": -1.15, "screening": -0.04}, "alignment_and_images_included_in_r²SCAN_eV": -0.85, "reference_sites_in_r²SCAN": [{"neighbours": "4 N at 1.82 Å", "Bader_charge_e": 2.19}]}, {"line": "Ge 2p", "atom": "Ge2", "which": "the defect's own Ge", "neighbours_in_r²SCAN": "3 N at 1.95 to 2.00 Å", "Bader_charge_in_r²SCAN_e": 1.11, "against": "the line of Ge_Si(0) in the same crystal", "shift_eV": {"r²SCAN": -2.79, "HSE06": -2.8, "PBEsol": -2.68}, "agreement_between_methods": "The three methods agree on the sign. They span 0.12 eV, or 4% of their mean size.", "parts_in_r²SCAN_eV": {"initial_state": -2.67, "screening": -0.12}, "alignment_and_images_included_in_r²SCAN_eV": -0.86, "reference_sites_in_r²SCAN": [{"neighbours": "4 N at 1.82 Å", "Bader_charge_e": 2.19}]}, {"line": "N 1s", "atom": "N3", "which": "the N whose bonds the defect changes most, or one of several such, which is on or near a site of its own, 1.8 Å from the nearest part of the defect", "neighbours_in_r²SCAN": "1 Si at 1.68 Å and 2 Ge at 1.78 to 1.97 Å", "Bader_charge_in_r²SCAN_e": -1.87, "against": "the line of N on the same kind of site in the perfect crystal", "shift_eV": {"r²SCAN": -1.99, "HSE06": -2.0, "PBEsol": -1.9}, "shift_from_the_mean_line_of_all_its_sites_eV": {"r²SCAN": -1.89, "HSE06": -1.9, "PBEsol": -1.8}, "agreement_between_methods": "The three methods agree on the sign. They span 0.10 eV, or 5% of their mean size.", "parts_in_r²SCAN_eV": {"initial_state": -1.49, "screening": -0.5}, "alignment_and_images_included_in_r²SCAN_eV": -0.87, "reference_sites_in_r²SCAN": [{"is_this_atom's": true, "share": 0.75, "neighbours": "3 Si at 1.73 to 1.74 Å", "Bader_charge_e": -2.33, "shift_from_the_mean_eV": 0.1}, {"share": 0.25, "neighbours": "3 Si at 1.73 Å", "Bader_charge_e": -2.33, "shift_from_the_mean_eV": -0.3}]}], "structure_in_r²SCAN": {"shape": "One Ge lies on a 4-fold site of Si, with 4 N at 1.78 to 1.88 Å. One Ge lies between the sites, with 3 N at 1.95 to 2.00 Å. A 4-fold site of Si is empty, 2.79 Å from the Ge and 1.66 Å from the Ge. Those two atoms are 3.27 Å apart.", "largest_force_eV_per_Å": 0.01, "triplet_above_the_closed_shell_at_this_structure_and_k_point_eV": 3.42, "nearest_and_most_shifted_atoms": {"columns": "atom, x, y and z (Å from the defect's middle), Bader charge (e), and initial-state shift (eV; Ge 2p, N 1s and Si 2p) from its own site in the perfect crystal, or for one of the defect's own atoms from its reference", "rows": ["Ge1 0.489 -0.229 1.874 +2.19 -1.15", "Ge2 -0.987 0.491 -0.957 +1.11 -2.67", "N3 0.329 0.847 0.466 -1.87 -1.49", "N4 1.962 -1.361 -0.902 -2.23 -3.33", "N5 1.941 -1.340 2.005 -2.10 -0.81", "N6 -0.963 -1.361 1.965 -2.14 -0.88", "N7 0.330 0.807 -2.436 -2.15 -1.79", "N8 0.445 0.735 3.482 -2.13 -0.77", "N9 -0.966 -1.458 -0.919 -2.15 -1.73", "N10 -0.462 3.052 -0.936 -2.33 -0.85", "Si11 0.321 2.493 -2.413 +3.10 -1.15", "Si12 0.464 -0.235 -3.750 +3.11 -1.11", "Si13 -1.730 -1.869 -2.366 +3.11 -1.17", "Si14 0.319 2.526 0.548 +3.10 -1.20", "Si15 -1.749 -1.881 0.515 +3.11 -1.28", "Si16 1.679 -2.956 -0.912 +3.09 -1.83", "Si17 3.415 -0.646 -0.914 +3.09 -1.86"]}, "references": {"Ge_Si(0)": "One Ge lies on a 4-fold site of Si, with 4 N at 1.82 Å."}, "primitive_cell_Å": ["0.0000 0.0000 -2.9061", "3.8027 -6.5865 0.0000", "-7.6055 0.0000 0.0000"], "supercell_matrix": [[0, 2, 1], [0, 1, -1], [-4, -1, 0]], "nearest_image_Å": 13.2}, "run_times": ["r²SCAN relaxation in VASP, with core levels and a triplet's single point, 2 runs (168 atoms): 550 to 635 s each on 16 vCPUs (AMD EPYC).", "r²SCAN relaxation of the perfect cell in VASP, with core levels (168 atoms): 312 s on 16 vCPUs (AMD EPYC).", "r²SCAN single point in VASP, and its Bader charges in critic2, 3 runs (168 atoms): 323 to 428 s each on 16 vCPUs (AMD EPYC).", "r²SCAN single points without a core hole and with each, in VASP, from a semilocal warm-up, 3 runs (168 atoms): 261 to 613 s each on 16 vCPUs (AMD EPYC, Intel Xeon).", "HSE06 single point without a core hole, in VASP, from a semilocal warm-up, 3 runs (168 atoms): 697 to 888 s each on 16 vCPUs (AMD EPYC, Intel Xeon).", "HSE06 single point with a core hole, in VASP, from a semilocal warm-up, 6 runs (168 atoms): 893 to 1,198 s each on 16 vCPUs (AMD EPYC, Intel Xeon).", "PBEsol single points without a core hole and with each, in VASP, from a semilocal warm-up, 3 runs (168 atoms): 326 to 445 s each on 16 vCPUs (AMD EPYC, Intel Xeon).", "PBEsol single point without a core hole, in VASP, from a semilocal warm-up (168 atoms): 283 s on 16 vCPUs (AMD EPYC)."]}